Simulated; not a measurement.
{"formula": "Sc7Co2S2", "space_group": "Imm2", "property": "relaxed structure and formation energy", "method": {"name": "r²SCAN", "program": "our DFT code", "known_error": "On alloys and other crystals with few anions or none in our tests, it missed measured formation enthalpies by 0.05 eV per atom and volumes by 1.5% on average. Its competing phases and elements may have used any of our builds. Put on one zero, their energies agreed within 0.13 meV per atom in nine of ten, but about one magnetic run in fifty ended in another state."}, "notes": ["A learned potential took the relaxation's first steps, and DFT finished it. No distortion of lower symmetry was looked for, except any that an order of spins or orbitals brings, so the crystal may be unstable against one.", "The hull is built from a list of measured and predicted phases of these elements, in the same method. Most of those were relaxed by a learned potential and then loosely by DFT, which in a few left the potential's cell as it was.", "In our tests the cohesive energies of 22 transition metals missed by 0.4 eV per atom on average, and a compound carries its elements' errors in proportion.", "The states at the Fermi level are averaged over about 0.1 eV.", "A label such as Sc1 counts that element's sites, in the structure's order.", "Our list of phases has no other structure of this formula, so none was compared."], "values": {"formation_energy_eV_per_atom": -0.865, "energy_above_hull_meV_per_atom": 15, "cohesive_energy_eV_per_atom": 4.82, "band_gap_eV": 0.0, "states_at_fermi_level_per_eV_per_atom": 0.58, "unenhanced_sommerfeld_coefficient_mJ_per_K2_per_mol_of_atoms": 1.38, "density_g_per_cm3": 4.07, "volume_Å3_per_atom": 18.43, "magnetic_order": "none", "dimensions_of_bonding": 3, "is_polar": true, "nearest_neighbours_Å": {"Sc–Co": 2.51, "Sc–S": 2.67}, "neighbours": {"Sc1": "3 S (2 at 2.74 and 1 at 2.92 Å), 10 Sc (4 at 3.24, 4 at 3.30 and 2 at 3.52 Å) and 2 Co at 3.29 Å", "Sc2": "2 Co at 2.61 Å, 3 S (1 at 2.67 and 2 at 2.76 Å) and 9 Sc at 3.11 to 3.55 Å", "Sc3": "3 Co (2 at 2.51 and 1 at 2.79 Å), 1 S at 2.74 Å and 10 Sc at 3.11 to 3.52 Å", "Sc4": "3 Co (2 at 2.68 and 1 at 3.25 Å), 2 S at 2.69 Å and 10 Sc at 3.18 to 3.55 Å", "Co": "9 Sc (7 at 2.51 to 2.79 and 2 at 3.25 to 3.29 Å)", "S1": "7 Sc (2 at 2.67, 4 at 2.69 and 1 at 2.92 Å)", "S2": "8 Sc (4 at 2.74 and 4 at 2.76 Å)"}, "shortest_distances_of_other_pairs_Å": {"Co–Co": 3.52}, "lowest_mixture_of_other_formulas": [{"formula": "ScCo", "space_group": "Pm-3m", "share_of_atoms": 0.364, "formation_energy_eV_per_atom": -0.295, "structure_is_from": "the Materials Project"}, {"formula": "ScS", "space_group": "P6_3/mmc", "share_of_atoms": 0.364, "formation_energy_eV_per_atom": -2.123, "structure_is_by_analogy": true}, {"formula": "Sc", "share_of_atoms": 0.273}], "energy_above_that_mixture_meV_per_atom": 15}, "structure": {"cell": {"a": 3.524, "b": 13.634, "c": 8.438}, "sites": [["Sc", "2a", 0, 0, 0], ["Sc", "4d", 0, 0.1218, 0.4065], ["Sc", "4d", 0, 0.3153, 0.6209], ["Sc", "4d", 0, 0.3641, 0.2525], ["Co", "4d", 0, 0.237, 0.9264], ["S", "2a", 0, 0, 0.6544], ["S", "2b", 0, 0.5, 0.7491]], "relaxed_in": "r²SCAN", "before_relaxation": {"source": "a guess, made by putting other elements into another crystal's structure, and relaxing or resizing it with learned potentials", "space_group": "Imm2", "cell": {"a": 3.498, "b": 13.811, "c": 8.454}, "sites": [["Sc", "2a", 0, 0, 0], ["Sc", "4d", 0, 0.121, 0.4074], ["Sc", "4d", 0, 0.3153, 0.6191], ["Sc", "4d", 0, 0.365, 0.2537], ["Co", "4d", 0, 0.2402, 0.919], ["S", "2a", 0, 0, 0.6563], ["S", "2b", 0, 0.5, 0.7458]]}}, "repeats": [{"of": "relaxation and ground state", "report": ["VASP relaxed Sc₇Co₂S₂ again in r²SCAN, from our DFT code's structure but with its own starting spins, with VASP's own PAW files and energies of the elements. Our DFT code's values are in brackets.", "It has space group Imm2, with a = 3.523 Å (3.524 Å), b = 13.640 Å (13.634 Å), c = 8.436 Å (8.438 Å), and no atom shifted by more than 0.004 Å within the cell.", "Formation energy: −0.863 eV per atom (−0.865).", "Volume: 18.42 Å³ per atom (18.43).", "Gap: 0.00 eV (0.00)."], "run_times": {"this_calculation": ["The learned potential PET-OMat, finite-difference Hessian to precondition DFT's relaxation, 4 runs: from 8 s (11 atoms) to 15 s (22 atoms) on 4 vCPUs (AMD EPYC), summing to 49 s."]}}], "notes_on_the_results": {"notes": ["Through its 1 to 3 S, each Sc shares a face with 0 to 1 Sc, edges with 0 to 2 Sc, and corners with 7 to 16 Sc (Sc–S–Sc 69 to 144°). That count leaves out Co.", "The formation energy is relative to hcp Sc (ferromagnetic in r²SCAN, unlike the real metal; the moments lower that metal by about 40 meV per Sc atom), ferromagnetic fcc Co (lower in r²SCAN than its usual form) and orthorhombic S₈.", "The relaxed crystal is itself among the listed phases, one built by analogy with a form of Sc₇Co₂Te₂.", "No lower state came from starting with parallel or opposed spins. The first, coarse run had moments, which died in the relaxation."]}, "run_times": {"relaxation_and_ground_state": ["The learned potential PET-OMat, first guess at the structure, which DFT may not use (11 atoms): 8 s on 4 vCPUs (AMD EPYC).", "Our DFT code, r²SCAN single point, 8 runs (11 atoms): from 24 s (225 k-points, light settings) to 64 s (225 k-points, spin-polarised, light settings) on 4 vCPUs (AMD EPYC), summing to 5.8 min.", "Our DFT code, r²SCAN single point, 5 runs (spin-polarised, light settings): from 21 s (11 atoms, 225 k-points) to 65 s (22 atoms, 144 k-points) on 16 vCPUs (AMD EPYC), summing to 4.5 min.", "Our DFT code, r²SCAN relaxation, 2 runs (11 atoms, 216 k-points, spin-polarised, 6 steps): 42 to 56 s each on 16 vCPUs (AMD EPYC).", "Our DFT code, r²SCAN single point with band energies (11 atoms, 225 k-points, bands at 205 k-points): 20 s on 16 vCPUs (AMD EPYC).", "Together these used 2.1 vCPU-hours."]}}